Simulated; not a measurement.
{"series": "A metal's adatom takes a ligand from the terrace and desorbs (the metal and its face: Mo on Mo(110); the element that it takes: F; its other ligands, which are O atoms: 2; the atoms of that element on the cell's terrace: 4)", "what_changes": "the atoms of that element that it already has", "about": "These values are gathered from the members' own records, and the series may have further members that aren't given here. A pair of members is compared in the methods that have both. The methods disagree on it if two put it in opposite orders, each by more than any stated margin, and it's otherwise too close to tell if one is within that margin. Signs are counted likewise. A percentage is null where the mean size is within the margin. Agreement between methods doesn't show that they're right.", "quantities": [{"quantity": "the barrier to the ligand's uptake, from the lowest earlier minimum, in eV", "methods_and_checks": ["Plane-wave PAW DFT on slabs in the DFT code, with no zero-point terms. A learned potential proposed the structures, r²SCAN+rVV10 converged them, and any other method is a single point on those. This sort of step hasn't been checked against measurements. In a related check of 14 measured bonds of H, O, Cl and I atoms to metals, r²SCAN+rVV10 overbound by a mean 12% (28% in the four with a halogen), where RPBE erred by 5%. RPBE has no dispersion term, so can put a state that dispersion binds, as it does a large adsorbed molecule, far too high. The methods' agreement is therefore also counted without it. Each member's path starts from just one arrangement. So a difference of several tenths of an eV, or as much as a barrier itself, may only reflect the side from which the ligand comes, or a missed path."], "members": [{"member": "0", "note": "Its own record lists a doubt. It counts from a form of the surface 0.24 eV below the prepared one. One of its adsorbed product's ligands still sits in a hollow of the terrace.", "r²SCAN+rVV10": 0.77, "rev-vdW-DF2": 0.67, "RPBE": 0.57}, {"member": "1", "note": "Its own record lists a doubt. It counts from a form of the surface 0.50 eV below the prepared one. One of its adsorbed product's ligands still sits in a hollow of the terrace. Its path ends 0.50 eV above the lowest adsorbed product found.", "r²SCAN+rVV10": 0.9, "rev-vdW-DF2": 0.78, "RPBE": 0.79}], "agreement": {"margin": 0.03, "all methods but RPBE": {"on_each_member's_sign": {"agree": 2, "disagree": 0}, "on_each_pair's_order": {"agree": 1, "disagree": 0}}, "all methods": {"on_each_member's_sign": {"agree": 2, "disagree": 0}, "on_each_pair's_order": {"agree": 1, "disagree": 0}}, "rev-vdW-DF2 against r²SCAN+rVV10": {"on_each_member's_sign": {"agree": 2, "disagree": 0}, "on_each_pair's_order": {"agree": 1, "disagree": 0}, "mean_difference": -0.11, "mean_absolute_difference_as_percent_of_the_mean_size": 13.2, "mean_absolute_difference_in_changes_between_members_as_percent_of_their_mean_size": 15.4}, "RPBE against r²SCAN+rVV10": {"on_each_member's_sign": {"agree": 2, "disagree": 0}, "on_each_pair's_order": {"agree": 1, "disagree": 0}, "mean_difference": -0.155, "mean_absolute_difference_as_percent_of_the_mean_size": 18.6, "mean_absolute_difference_in_changes_between_members_as_percent_of_their_mean_size": 69.2}}}, {"quantity": "the reaction energy of the ligand's uptake, to the lowest adsorbed product found, in eV", "methods_and_checks": ["Plane-wave PAW DFT on slabs in the DFT code, with no zero-point terms. A learned potential proposed the structures, r²SCAN+rVV10 converged them, and any other method is a single point on those. This sort of step hasn't been checked against measurements. In a related check of 14 measured bonds of H, O, Cl and I atoms to metals, r²SCAN+rVV10 overbound by a mean 12% (28% in the four with a halogen), where RPBE erred by 5%. RPBE has no dispersion term, so can put a state that dispersion binds, as it does a large adsorbed molecule, far too high. The methods' agreement is therefore also counted without it."], "members": [{"member": "0", "note": "Its own record lists a doubt. It counts from a form of the surface 0.24 eV below the prepared one. One of its adsorbed product's ligands still sits in a hollow of the terrace.", "r²SCAN+rVV10": 0.11, "rev-vdW-DF2": 0.0, "RPBE": -0.23}, {"member": "1", "note": "Its own record lists a doubt. It counts from a form of the surface 0.50 eV below the prepared one. One of its adsorbed product's ligands still sits in a hollow of the terrace.", "r²SCAN+rVV10": 0.4, "rev-vdW-DF2": 0.26, "RPBE": 0.11}], "agreement": {"margin": 0.03, "all methods but RPBE": {"on_each_member's_sign": {"agree": 1, "disagree": 0, "too_close_to_tell": 1}, "on_each_pair's_order": {"agree": 1, "disagree": 0}}, "all methods": {"on_each_member's_sign": {"agree": 1, "disagree": 1}, "on_each_pair's_order": {"agree": 1, "disagree": 0}}, "rev-vdW-DF2 against r²SCAN+rVV10": {"on_each_member's_sign": {"agree": 1, "disagree": 0, "too_close_to_tell": 1}, "on_each_pair's_order": {"agree": 1, "disagree": 0}, "mean_difference": -0.125, "mean_absolute_difference_as_percent_of_the_mean_size": 49.0, "mean_absolute_difference_in_changes_between_members_as_percent_of_their_mean_size": 10.3}, "RPBE against r²SCAN+rVV10": {"on_each_member's_sign": {"agree": 1, "disagree": 1}, "on_each_pair's_order": {"agree": 1, "disagree": 0}, "mean_difference": -0.315, "mean_absolute_difference_as_percent_of_the_mean_size": 123.5, "mean_absolute_difference_in_changes_between_members_as_percent_of_their_mean_size": 17.2}}}, {"quantity": "the desorption energy of the lowest adsorbed product found, in eV", "methods_and_checks": ["Plane-wave PAW DFT on slabs in the DFT code, with no zero-point terms. A learned potential proposed the structures, r²SCAN+rVV10 converged them, and any other method is a single point on those. This sort of step hasn't been checked against measurements. In a related check of 14 measured bonds of H, O, Cl and I atoms to metals, r²SCAN+rVV10 overbound by a mean 12% (28% in the four with a halogen), where RPBE erred by 5%. RPBE has no dispersion term, so can put a state that dispersion binds, as it does a large adsorbed molecule, far too high. The methods' agreement is therefore also counted without it."], "members": [{"member": "0", "note": "Its own record lists a doubt. One of its adsorbed product's ligands still sits in a hollow of the terrace.", "r²SCAN+rVV10": 5.82, "rev-vdW-DF2": 5.37, "RPBE": 3.82}, {"member": "1", "note": "Its own record lists a doubt. One of its adsorbed product's ligands still sits in a hollow of the terrace.", "r²SCAN+rVV10": 4.74, "rev-vdW-DF2": 4.2, "RPBE": 2.62}], "agreement": {"margin": 0.03, "all methods but RPBE": {"on_each_member's_sign": {"agree": 2, "disagree": 0}, "on_each_pair's_order": {"agree": 1, "disagree": 0}}, "all methods": {"on_each_member's_sign": {"agree": 2, "disagree": 0}, "on_each_pair's_order": {"agree": 1, "disagree": 0}}, "rev-vdW-DF2 against r²SCAN+rVV10": {"on_each_member's_sign": {"agree": 2, "disagree": 0}, "on_each_pair's_order": {"agree": 1, "disagree": 0}, "mean_difference": -0.495, "mean_absolute_difference_as_percent_of_the_mean_size": 9.4, "mean_absolute_difference_in_changes_between_members_as_percent_of_their_mean_size": 8.3}, "RPBE against r²SCAN+rVV10": {"on_each_member's_sign": {"agree": 2, "disagree": 0}, "on_each_pair's_order": {"agree": 1, "disagree": 0}, "mean_difference": -2.06, "mean_absolute_difference_as_percent_of_the_mean_size": 39.0, "mean_absolute_difference_in_changes_between_members_as_percent_of_their_mean_size": 11.1}}}, {"quantity": "the reaction energy, to the product in the gas, in eV", "methods_and_checks": ["Plane-wave PAW DFT on slabs in the DFT code, with no zero-point terms. A learned potential proposed the structures, r²SCAN+rVV10 converged them, and any other method is a single point on those. This sort of step hasn't been checked against measurements. In a related check of 14 measured bonds of H, O, Cl and I atoms to metals, r²SCAN+rVV10 overbound by a mean 12% (28% in the four with a halogen), where RPBE erred by 5%. RPBE has no dispersion term, so can put a state that dispersion binds, as it does a large adsorbed molecule, far too high. The methods' agreement is therefore also counted without it."], "members": [{"member": "0", "note": "Its own record lists a doubt. It counts from a form of the surface 0.24 eV below the prepared one. One of its adsorbed product's ligands still sits in a hollow of the terrace.", "r²SCAN+rVV10": 5.92, "rev-vdW-DF2": 5.37, "RPBE": 3.58}, {"member": "1", "note": "Its own record lists a doubt. It counts from a form of the surface 0.50 eV below the prepared one. One of its adsorbed product's ligands still sits in a hollow of the terrace.", "r²SCAN+rVV10": 5.14, "rev-vdW-DF2": 4.47, "RPBE": 2.73}], "agreement": {"margin": 0.03, "all methods but RPBE": {"on_each_member's_sign": {"agree": 2, "disagree": 0}, "on_each_pair's_order": {"agree": 1, "disagree": 0}}, "all methods": {"on_each_member's_sign": {"agree": 2, "disagree": 0}, "on_each_pair's_order": {"agree": 1, "disagree": 0}}, "rev-vdW-DF2 against r²SCAN+rVV10": {"on_each_member's_sign": {"agree": 2, "disagree": 0}, "on_each_pair's_order": {"agree": 1, "disagree": 0}, "mean_difference": -0.61, "mean_absolute_difference_as_percent_of_the_mean_size": 11.0, "mean_absolute_difference_in_changes_between_members_as_percent_of_their_mean_size": 15.4}, "RPBE against r²SCAN+rVV10": {"on_each_member's_sign": {"agree": 2, "disagree": 0}, "on_each_pair's_order": {"agree": 1, "disagree": 0}, "mean_difference": -2.38, "mean_absolute_difference_as_percent_of_the_mean_size": 42.9, "mean_absolute_difference_in_changes_between_members_as_percent_of_their_mean_size": 9.0}}}]}